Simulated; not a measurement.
{"formula": "Co2(TeO3)F2", "space_group": "Pnma", "property": "a calculation that gave no result", "of": {"calculation": "magnetocrystalline anisotropy", "settings": {"functional": "r2SCAN", "self-consistent": false}}, "method": {"name": "magnetocrystalline anisotropy, for the crystal as relaxed in r²SCAN+U (U = 2.3 eV on Co)", "program": "dft"}, "notes": ["The remaining notes are on the crystal's structure and ground state.", "In our tests on oxides, the gap in r²SCAN with a U missed measured ones by 0.5 eV on average, and was about as often too wide as too narrow.", "r²SCAN+U can choose the wrong magnetic order, or give one to a crystal that really has none."], "structure": {"cell": {"a": 7.444, "b": 10.227, "c": 5.291}, "sites": [["Co", "8d", 0.0866, 0.0666, 0.2422], ["Te", "4c", 0.3013, 0.25, 0.6817], ["O", "4c", 0.1467, 0.25, 0.3935], ["O", "8d", 0.0407, 0.6166, 0.0842], ["F", "8d", 0.1619, 0.5419, 0.5752]], "relaxed_in": "r²SCAN+U (U = 2.3 eV on Co)", "starting_structure": "a measured one from the Crystallography Open Database"}, "ground_state": {"method": "r²SCAN+U", "program": "dft", "energy_above_hull_meV_per_atom": 0, "magnetic_order": "antiferromagnetic"}, "notes_on_the_results": {"notes": ["The anisotropy is not settled, since the spins' response to spin–orbit coupling comes out unstable. An unstable response may be the method's fault, or the calculated collinear order may be no minimum."]}, "run_times": {"this_calculation": ["r²SCAN single point with force-theorem magnetic anisotropy, stopped by an error, 3 runs (32 atoms, 45 k-points, spin-polarised): 1.7 to 4.3 min each on 16 vCPUs (AMD EPYC), summing to 7.8 min."]}}